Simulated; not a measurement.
{"formula": "BaPt2Zn9", "space_group": "I4_1/amd", "property": "orbital make-up of the electronic states", "method": {"name": "r²SCAN, with Löwdin's projections of the states", "program": "our DFT code", "known_error": "In our tests on 61 crystals, our DFT code and VASP agreed within 0.05 eV on a centre and 1 point on a share nine times in ten, but another choice of orbitals often changes a share by 10 to 60% of itself, and typically moves a centre by 0.1 eV, or by 0.3 for an early metal's d and 0.7 for a metal's p."}, "notes": ["Our DFT code projects the states on free atoms' orbitals, made orthogonal by Löwdin's method, and our own script averages over energy, so counts and shares are approximate.", "A shell's centre is the mean energy of the middle 80% of its filled states, over all its element's atoms, and its marks are the means around their 10% and 90% points. Its count includes its share of the bonds, so a formally empty shell has one too.", "In our tests against measurement (in arXiv:1505.05245 and arXiv:2007.11150), r²SCAN put the d states of Zn and Cd 1.6 to 3.2 eV too high.", "Energies are from the Fermi level, and states are counted down to −12 eV, or −17 for Ba 5p and Zn 3d. A shell may have gaps between its marks, so its centre is a mean and needn't be a level. Weight in a distant band can pull a mark far out, and the centre too.", "Densities of states are of both spins, and are converged to about 5%, except beside narrow peaks and in dips. Those at the Fermi level are averaged over about 0.1 eV, so beside a steep edge they take in its tail.", "The empty d shell of Ba is projected on for the shares, and not for the counts.", "The d shell of Ba is wide enough to take in part of the neighbours' states, so its weight at the Fermi level can be too high.", "These states are calculated without spin–orbit coupling, which would split Ba 5p and Pt 5d."], "caution": "Some of these results are doubtful; see the notes after them.", "values": {"filled_shells": {"Ba 5p": {"electrons_per_atom": 6.0, "centre_eV": -13.47, "lower_mark_eV": -13.5, "upper_mark_eV": -12.8}, "Pt 5d": {"electrons_per_atom": 9.4, "centre_eV": -3.49, "lower_mark_eV": -5.8, "upper_mark_eV": -2.1}, "Zn 3d": {"electrons_per_atom": 10.0, "centre_eV": -7.47, "lower_mark_eV": -8.0, "upper_mark_eV": -6.9}}, "states_at_the_fermi_level_per_eV_per_atom": 0.47, "mean_states_per_eV_per_atom_in_ranges_from_the_fermi_level": {"−1.5 to 0 eV": 0.33, "−0.3 to 0 eV": 0.42, "0 to 0.3 eV": 0.41, "0 to 1.5 eV": 0.26}, "shares_at_the_fermi_level_percent": {"Ba 5d": 18, "Pt 5d": 9, "Zn 3d": 1, "the rest": 71}, "states_at_the_fermi_level_per_eV_per_atom_of_its_element": {"Ba 5d": 1.03, "Pt 5d": 0.27, "Zn 3d": 0.009}}, "structure": {"origin_choice": 2, "cell": {"a": 10.725, "c": 6.998}, "sites": [["Ba", "4a", 0, 0.75, 0.125], ["Pt", "8d", 0, 0, 0.5], ["Zn", "4b", 0, 0.25, 0.375], ["Zn", "32i", 0.1248, 0.0408, 0.1884]], "relaxed_in": "r²SCAN", "starting_structure": "a calculated one from the Alexandria database"}, "ground_state": {"method": "r²SCAN", "program": "our DFT code", "energy_above_hull_meV_per_atom": 0, "magnetic_order": "none"}, "notes_on_the_results": {"notes": ["Within 1.5 eV of the Fermi level the density of states, per eV and atom and averaged over about 0.1 eV, is highest (0.47) at the Fermi level. Within 1.5 eV of the Fermi level it is lowest (0.17) at +1.10 eV.", "The rest of the states lies in shells that aren't named, such as most elements' outer s, or in no orbital, as between the atoms. At the Fermi level it is so large that the named shells are a poor description. Most metals' empty p shells aren't projected on, so their neighbours' counts and shares take in part of that weight."]}, "run_times": {"this_property": ["Our DFT code, r²SCAN single point with density of states, 2 runs (24 atoms, 6×6×6 k-mesh, 11×11×11 k-mesh for the density of states): 2.0 min each on 16 vCPUs (Intel Xeon).", "Of these, the runs added for the analysis of the shells (methods run: r²SCAN) used 33 vCPU-minutes.", "Of these, the runs added for the analysis of the Fermi level (methods run: r²SCAN) used 31 vCPU-minutes.", "A calculation may also rest on runs that weren't added for it."]}}